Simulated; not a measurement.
{"material": "amorphous As₄₉Se₅₁", "nominal_atomic_percent": {"As": 49.0, "Se": 51.0}, "how_its_cells_were_made": "A learned potential (a NEP) cooled 6 melts of about 100 atoms (starting temperature 1200 K) at 0.7 K/ps, under 0.3 GPa, and another, PET-MAD, annealed them. VASP, in r²SCAN+rVV10 without spin, then relaxed each glass's atoms and volume at 0 K. The melts were cooled under a load, which was chosen to bring six trial glasses near their measured densities. So fast a quench leaves more disorder than a real glass has, and the composition may really crystallise or unmix.", "cell": "Number 1 of 6. One cell's values scatter about the glass's.", "atoms_in_the_cell": {"As": 48, "Se": 50}, "structure": {"method": "A learned potential's quench, last relaxed in r²SCAN+rVV10 by our DFT code.", "cubic_cell_side_angstrom": 14.157, "positions_angstrom": {"As": [[6.86, 8.29, 9.75], [12.26, 2.91, 8.87], [9.62, 10.01, 8.12], [3.42, 2.95, 1.27], [2.63, 4.31, 6.98], [6.44, 5.27, 11.5], [6.82, 12.05, 14.13], [13.89, 1.76, 3.78], [9.05, 2.49, 12.1], [12.0, 5.09, 3.29], [14.08, 10.34, 6.17], [10.7, 13.0, 11.59], [8.53, 10.32, 13.56], [4.26, 6.42, 0.85], [11.76, 6.16, 9.76], [9.91, 13.89, 0.36], [1.78, 7.85, 13.72], [2.26, 9.63, 6.6], [6.74, 11.1, 2.28], [4.73, 12.81, 7.18], [3.42, 3.32, 11.9], [5.59, 11.38, 10.74], [9.85, 0.88, 8.41], [11.31, 8.66, 3.23], [5.64, 8.83, 2.29], [6.09, 0.55, 8.1], [5.13, 0.53, 10.41], [5.07, 10.6, 13.06], [3.75, 6.54, 6.69], [0.24, 1.61, 12.19], [8.95, 11.2, 11.28], [12.79, 11.67, 0.74], [13.82, 11.87, 9.43], [8.7, 6.34, 11.69], [0.23, 6.98, 11.93], [5.41, 12.72, 3.61], [10.09, 2.38, 5.49], [8.09, 4.61, 3.68], [3.38, 11.24, 3.81], [1.35, 12.61, 3.18], [3.19, 1.94, 9.82], [4.68, 1.82, 4.86], [9.24, 11.12, 2.62], [9.54, 8.41, 5.01], [11.36, 8.21, 13.79], [12.27, 0.57, 0.88], [13.49, 9.39, 9.22], [4.98, 6.23, 4.57]], "Se": [[9.35, 5.92, 9.42], [14.09, 10.7, 3.83], [11.66, 1.89, 2.78], [13.23, 9.27, 0.71], [7.98, 13.46, 8.85], [6.49, 12.1, 5.66], [5.67, 8.58, 4.67], [3.87, 7.1, 12.69], [11.47, 12.57, 9.33], [4.7, 9.35, 9.86], [3.63, 12.75, 10.5], [13.78, 9.29, 11.62], [12.25, 2.12, 13.2], [10.09, 7.39, 1.57], [1.03, 12.0, 0.84], [5.43, 4.36, 0.87], [0.12, 12.51, 7.15], [4.43, 3.38, 8.28], [3.28, 14.14, 5.8], [3.51, 9.87, 1.84], [10.09, 5.36, 4.87], [1.72, 9.19, 8.92], [12.64, 6.19, 13.43], [10.66, 0.16, 6.27], [9.29, 4.59, 13.23], [4.77, 1.3, 2.47], [11.91, 4.04, 10.92], [9.38, 13.5, 2.69], [8.82, 2.87, 7.49], [12.83, 12.34, 12.54], [7.1, 3.07, 10.72], [11.03, 8.4, 6.92], [1.88, 6.0, 1.15], [12.68, 5.16, 7.79], [13.7, 4.06, 4.66], [6.79, 5.11, 5.67], [13.04, 7.16, 3.92], [7.41, 9.14, 7.58], [6.67, 8.79, 13.09], [13.84, 1.32, 9.84], [9.53, 10.92, 4.94], [1.09, 3.86, 12.12], [5.8, 6.14, 9.33], [8.23, 2.21, 3.89], [0.91, 1.58, 1.77], [8.33, 1.54, 0.07], [2.88, 3.38, 4.71], [10.14, 9.32, 10.39], [3.59, 1.48, 13.48], [1.91, 7.5, 5.51]]}}, "density": {"method": "The volume that VASP's r²SCAN+rVV10 gave after the learned potential's quench.", "known_error": "It was about 4% under the measured density in 32 chalcogenide glasses and films.", "g_per_cm3": 4.42}, "thermal_conductivity": {"method": "Calculated by the harmonic theory of Allen and Feldman, in r²SCAN+rVV10 without spin, by our plane-wave PAW DFT code. That relaxed the cell's atoms again at its volume, to 0.003 eV/Å, and found its force constants by perturbation theory, at 300 eV and Γ. They were interpolated to 4×4×4 wavevectors, with the long-ranged forces of the Born charges. A mode's diffusivity sums its couplings to the others by the heat flux, and we gave that sum's delta function a Gaussian's standard deviation of 0.4 meV, which is four spacings of the lower half of the modes. The modes have Bose–Einstein statistics, and the structure is frozen at every temperature. Anharmonicity, the long free paths of sound waves, any electrons' heat and a film's interfaces are left out.", "known_error": "It usually reads low, and it failed its check on changes. For about 35 chalcogenide glasses and films at room temperature, it gave a median of about 0.75 of the measured value, and 0.6 to 1.15 for eight in ten. Most bulk selenides read about 0.7, as did Ge₂Sb₂Te₅, the best-measured film, while one laboratory's films and two Te-rich glasses mostly read high. It followed the changes among bulk Ge–Ga–Se glasses, but among like tellurides it did worse than assuming none. Other temperatures are unchecked, and many such glasses soften or crystallise below 600 K.", "at_300_k_w_per_m_k": 0.175, "along_x_y_and_z_at_300_k_w_per_m_k": [0.151, 0.175, 0.2], "by_temperature_w_per_m_k": {"100 K": 0.156, "150 K": 0.167, "200 K": 0.171, "250 K": 0.174, "300 K": 0.175, "400 K": 0.177, "500 K": 0.177, "600 K": 0.178}}, "dielectric_response": {"method": "Perturbation theory in r²SCAN+rVV10 by our DFT code, on one shifted k-point, with the ions' part from the harmonic modes at Γ. One soft mode can dominate that part in a cell.", "known_error": "These weren't checked against measurements, and defect levels in a quenched cell's gap can inflate them. In 99 chalcogenide cells the electronic constant was a median 6% above that of a method in VASP, and the static one 9%. In this cell, the program warned that the k-points may be too few for this response.", "electronic_dielectric_constant": 8.99, "static_dielectric_constant": 14.4, "mean_born_charges_e": {"As": 1.27, "Se": -1.22}}, "run_times": ["r²SCAN+rVV10 relaxation, perturbation theory with a field and Allen–Feldman sums in our DFT code (98 atoms): 951 s on 16 vCPUs (AMD EPYC)."]}